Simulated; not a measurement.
{"formula": "Ba2BiTaS6", "space_group": "C2/m", "property": "band gap", "method": {"name": "HSE06, without phonons or spin–orbit coupling, but for the values that name the coupling", "program": "dft", "known_error": "In our tests on 56 compounds of Tl, Pb or Bi, HSE06 without spin–orbit coupling missed the measured gap by 0.5 eV on average, and was usually too wide."}, "notes": ["HSE06's band edges were sought on its k-mesh, at points where the ground state's bands lie at or near their edges, and where its own levels pointed to a narrower gap. So a place that symmetry doesn't fix is usually taken from those bands, and is only rough.", "The change that spin–orbit coupling makes to the gap is from HSE06 made self-consistent with it.", "In our tests on 16 gaps under 4 eV, HSE06 with the coupling was 0.2 eV narrower than measured on average, and it can be 1 eV narrower in an ionic crystal.", "Coordinates of k are in the reciprocal axes of the conventional cell."], "values": {"band_gap_eV": 1.52, "gap_type": "indirect", "valence_top_at": "near k = (0.36, 0.29, −0.09)", "conduction_bottom_at": "zone-boundary point k = (0, 0, 0.5)", "least_direct_gap_eV": 1.69, "least_direct_gap_at": "zone-boundary point k = (0, 0, 0.5)", "band_gap_with_spin_orbit_eV": 1.18, "least_direct_gap_with_spin_orbit_eV": 1.4}, "structure": {"cell": {"a": 12.243, "b": 7.054, "c": 7.321, "beta": 125.02}, "sites": [["Ba", "4i", 0.2472, 0, 0.7376], ["Bi", "2a", 0, 0, 0], ["Ta", "2d", 0, 0.5, 0.5], ["S", "4i", 0.2672, 0, 0.1805], ["S", "8j", 0.0498, 0.2592, 0.3184]], "relaxed_in": "r²SCAN+rVV10", "starting_structure": "a calculated one from the Open Quantum Materials Database"}, "ground_state": {"method": "r²SCAN+rVV10", "program": "dft", "energy_above_hull_meV_per_atom": 82, "band_gap_eV": 1.15, "band_gap_with_spin_orbit_eV": 0.85, "magnetic_order": "none"}, "run_times": {"this_property": ["HSE06 single point with band energies, 2 runs (10 atoms, bands at 4 k-points): 11 s (16 k-points) and 22 s (4×4×4 k-mesh) on 16 vCPUs (AMD EPYC).", "HSE06+SOC single point with band energies (10 atoms, 16 k-points, bands at 4 k-points): 60 s on 16 vCPUs (AMD EPYC).", "Together these used 25 vCPU-minutes."]}}